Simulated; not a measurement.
{"formula": "CsVI3", "space_group": "P6_3/mmc", "property": "refractive index and optical absorption", "method": {"name": "r²SCAN+U+rVV10 by independent particles, moved to HSE06's gap, without excitons, local fields, phonons or spin–orbit coupling", "program": "dft", "known_error": "We have no test on magnets, and in our tests on 54 other crystals with direct gaps over 1.2 eV, it missed the refractive index measured below the gap by 3% on average."}, "notes": ["In a magnet one shift for all transitions is crude, and those within an ion's own shell, which colour many such crystals, are missing. If p, d or f levels of I form a band edge, spin–orbit coupling mixes them, which can brighten a weak or forbidden transition, though not one that parity forbids, and can shrink the spread between polarisations.", "The onsets share the error of HSE06's gap. In our tests on 44 magnetic insulators of 3d metals, HSE06 missed the measured gap, mostly an edge of absorption, by 0.7 eV on average, and was usually too wide.", "The remaining notes are on the crystal's structure and ground state.", "In our tests on five chlorides and bromides, the gap in r²SCAN with a U was up to 1.5 eV too narrow.", "r²SCAN+U+rVV10 can choose the wrong magnetic order, or give one to a crystal that really has none."], "caution": "Some of these results are doubtful; see the notes after them.", "values": {"refractive_index_at_long_wavelengths": 1.98, "electronic_permittivity": 3.91, "refractive_index_at_589_nm": 2.03, "refractive_index_at_589_nm_by_polarisation": {"across c": 2.02, "along c": 2.05}, "birefringence_at_long_wavelengths": 0.026, "birefringence_at_589_nm": 0.031, "abbe_number": 24, "onset_of_direct_absorption_at_1_per_μm_eV": 3.89, "onset_above_band_gap_eV": 0.21, "onset_of_direct_absorption_at_10_per_μm_eV": 4.73, "direct_absorption_at_589_nm_per_μm": 0, "efficiency_of_an_ideal_solar_cell_0.5_μm_thick_by_direct_absorption_percent": 0.2}, "structure": {"cell": {"a": 8.11, "c": 6.765}, "sites": [["Cs", "2c", "1/3", "2/3", 0.25], ["V", "2a", 0, 0, 0], ["I", "6h", 0.8358, 0.6716, 0.25]], "relaxed_in": "r²SCAN+U+rVV10 (U = 1 eV on V)", "starting_structure": "a measured one from the Crystallography Open Database"}, "ground_state": {"method": "r²SCAN+U+rVV10", "program": "dft", "energy_above_hull_meV_per_atom": 0, "magnetic_order": "antiferromagnetic"}, "notes_on_the_results": {"notes": ["Every transition is moved up by 0.93 eV, which makes the least direct gap 3.77 eV, as in HSE06. The band gap in HSE06 is 3.68 eV, and without phonons nothing is absorbed between the two.", "The transition across r²SCAN+U+rVV10's least direct gap is forbidden or nearly so: its Kane energy 2|p|²/m is under 0.01 eV. The first transition at that point whose mean Kane energy is 1 eV or more lies 1.88 eV higher.", "Some polarisation reaches 1 per μm at 3.84 eV, and at 3.93 eV all of them do, a spread of 0.09 eV. By axis, it is first reached at 3.85 eV across c and 3.93 eV along c.", "Up to 11 eV, the mean ε₂, smoothed, has peaks of 0.37 at 4.1 eV, 2.1 at 5.0 eV, 5.5 at 6.6 eV and 6.5 at 8.0 eV.", "The order of its spins splits polarisations that the given structure makes alike, so the spread of the onsets is unsure, and the birefringence may owe something to that order."]}, "run_times": {"this_property": ["HSE06 single point with band energies (20 atoms, 12 k-points, bands at 8 k-points, spin-polarised): 93 s on 32 vCPUs (AMD EPYC).", "r²SCAN+U+rVV10 single point with independent-particle optics, 2 runs (20 atoms, 48 k-points, spin-polarised): 90 s (1 k-point for the optics, 71 empty bands) and 40 min (149 empty bands) on 16 vCPUs (AMD EPYC).", "Together these used 12 vCPU-hours."]}}